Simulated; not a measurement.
{"formula": "SrNi5Si3", "space_group": "Cmcm", "property": "electric field gradients and quadrupole couplings", "method": {"name": "r²SCAN", "program": "our DFT code", "known_error": "In our tests on 74 crystals, 83 quadrupole couplings of various elements lay typically 10% from the measured ones, and within 25% four times in five, though small ones can be far off."}, "notes": ["The gradients are for atoms at rest. Vzz is the tensor's principal value of largest size. A coupling is the size of eQVzz/h, for the isotope's tabulated quadrupole moment Q (Stone, IAEA, INDC(NDS)-0833, 2021). A site's number counts its element's sites in the structure's order."], "caution": "Some of these results are doubtful; see the notes after them.", "values": {"sites": {"Sr": {"Vzz_1e21_V_per_m2": 1.79, "asymmetry": 0.45, "isotope": "87Sr", "quadrupole_coupling_size_MHz": 13.2, "highest_NQR_line_MHz": 2.17}, "Ni1": {"Vzz_1e21_V_per_m2": -3.19, "asymmetry": 0.16, "Vzz_axis": "towards a neighbouring Ni", "isotope": "61Ni", "quadrupole_coupling_size_MHz": 12.5, "highest_NQR_line_MHz": 6.26}, "Ni2": {"Vzz_1e21_V_per_m2": -2.07, "asymmetry": 0.01, "Vzz_axis": "towards a neighbouring Ni", "isotope": "61Ni", "quadrupole_coupling_size_MHz": 8.11, "highest_NQR_line_MHz": 4.06}, "Ni3": {"Vzz_1e21_V_per_m2": -3.95, "asymmetry": 0.48, "Vzz_axis": "along its bonds to Ni and Si", "isotope": "61Ni", "quadrupole_coupling_size_MHz": 15.5, "highest_NQR_line_MHz": 8.04}, "Si1": {"Vzz_1e21_V_per_m2": -2.99, "asymmetry": 0.82}, "Si2": {"Vzz_1e21_V_per_m2": -1.34, "asymmetry": 0.09}}}, "structure": {"cell": {"a": 3.685, "b": 11.748, "c": 11.66}, "sites": [["Sr", "4c", 0, 0.1658, 0.25], ["Ni", "4a", 0, 0, 0], ["Ni", "8f", 0, 0.195, 0.5635], ["Ni", "8f", 0, 0.4483, 0.1447], ["Si", "4c", 0, 0.8941, 0.25], ["Si", "8f", 0, 0.383, 0.5355]], "relaxed_in": "r²SCAN", "starting_structure": "a calculated one from the Alexandria database"}, "ground_state": {"method": "r²SCAN", "program": "our DFT code", "energy_above_hull_meV_per_atom": 0, "magnetic_order": "none"}, "notes_on_the_results": {"notes": ["By Löwdin's projections, Ni1's d orbitals hold 8.88 electrons, and dxy + dx²−y² − (dxz + dyz)/2 − dz² is +0.02, with z along the axis of Vzz; Ni2's d orbitals hold 8.88 electrons, and dxy + dx²−y² − (dxz + dyz)/2 − dz² is +0.06, with z along the axis of Vzz; Ni3's d orbitals hold 8.88 electrons, and dxy + dx²−y² − (dxz + dyz)/2 − dz² is +0.02, with z along the axis of Vzz. These counts move charge from anions to cations, so they compare only between sites with like neighbours, and to about 0.03 electron. A positive imbalance makes Vzz more positive, but uneven p orbitals, which aren't counted, often outweigh it.", "The gradient at Ni1, Ni2 and Ni3 is less sure than the known error says. In our repeats of gradients over 0.3 × 10²¹ V/m² that passed our other checks, our DFT code's and VASP's sizes differed by over a quarter at 17 of 48 sites of Ni and 12 of 44 of Ir, against 4% of all others.", "At Sr, Si1 and Si2, a coarser mesh of k-points may change the gradient by up to a quarter, or by 0.04 × 10²¹ V/m² where it is small.", "Where the asymmetry is near 1, Vzz's sign and axis say little."]}, "run_times": {"this_property": ["Our DFT code, r²SCAN single point with electric field gradients, 2 runs (18 atoms): 16 s (324 k-points) and 44 s (768 k-points) on 16 vCPUs (AMD EPYC).", "Our DFT code, r²SCAN single point (18 atoms, 324 k-points): 29 s on 16 vCPUs (Intel Xeon).", "Together these used 24 vCPU-minutes."]}}